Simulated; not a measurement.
{"property": "core-level binding energies and their shifts (XPS)", "surface": "bare amorphous HfO₂", "species": "Hacac (acetylacetone (enol)), after a reaction on the surface. It is split into C5H7O2 (bonded to the surface's Hf) and H (bonded to the surface's O). Within the adsorbate 1 O–H bond opened.", "series": ["Core levels of the products of the adsorption of Hacac on bare HfO₂, changing its form and face", "Core levels of the products of the adsorption of Hacac on amorphous HfO₂, changing how the surface is ended"], "slab": "The slab was cut from a glass that the learned potential PET-MAD-S 1.6 quenched from the melt, and that r²SCAN+rVV10 relaxed to zero stress. Its lower part is held, and carries three split water molecules. That potential placed the water, and annealed the slab, and r²SCAN+rVV10 then chose among several forms. Here its cell has 61 O, 28 Hf, 14 H and 5 C in all, on 1.19 nm², which makes 0.84 of the added species per nm². This is one patch of 1.2 nm² of one glass, whose sites differ from each other and from other patches'.", "definition": "A binding energy is the energy that takes one electron out of that atom's core shell, with the other electrons relaxed and the nuclei held, as in the main line of an X-ray photoelectron spectrum (XPS). It counts from the clean face's vacuum level, with the substrate's own lines held where they are on the clean face, as spectra are aligned in practice. A measured spectrum counts from the sample's Fermi level, and so lies several eV lower, so it's the distances between the lines here, the substrate's included, that compare with one. A shift is this line less the other, so that a positive one is a higher binding energy. Its initial-state part is the change in the depth of the shell's Kohn–Sham level without a hole, and its final-state part is the rest, which is negative where the hole is better screened. Satellites, multiplets and vibrations are left out.", "method": "Plane-wave PAW DFT in VASP 6.6.1, in r²SCAN, HSE06 and PBEsol, all on that one structure, with a cutoff of 450 eV, real-space projectors, Gaussian smearing of 0.05 eV, the Γ point, and the Coulomb kernel cut off across the vacuum. The PAW files are O, Hf_sv_GW, H and C. Each energy is the difference of two self-consistent total energies, with and without the hole (ΔSCF). The hole is spherical and has no spin, and the rest of the core is frozen. The runs have no spin. The electron leaves the slab. Our own classical correction turns the thin slab, with a hole in every cell, into a thick solid with one hole. It treats the hole as a charge in a layered dielectric (after Komsa and Pasquarello, Phys. Rev. Lett. 110, 095505, 2013), whose permittivity is the slab's own answer to a field in r²SCAN. With a hole the bands' fillings are held, with few or no empty bands, so VASP's warnings of too few bands and of their order are expected. The energy is minimised until a step gains under 3 meV, or for at most 16 steps (twice, if those still gain over 30), in PBEsol from the ground state's orbitals, and then in each other functional from the last one's. That aims at the state which grows out of the ground state, though where the hole pulls an empty level down, electrons can drift into it. Charges are Bader's, from critic2, and count the hole's own. They're only a rough guide to a shift, since a hole makes its atom's basin swell, and the border between two atoms of one element moves easily. So a species' gain of Bader electrons overstates what the hole draws from the slab, most of all where its atom is bonded to the surface. A bond here is a distance within about 0.4 Å of the sum of two covalent radii.", "scale": "The calculation gives only differences, so each functional is made to match one measured line of each element, which no shift depends on: O 1s at 539.9 eV in H2O gas (as given by Ozaki et al., 2016); C 1s at 290.84 eV in CH4 gas (as given by Wang and Chong, 2025); Hf 4f7/2 at 14.2 eV from the Fermi level in hafnium (as given by the X-Ray Data Booklet), with HSE06 made to match r²SCAN on HfCl4 gas instead. ", "known_errors": "Our lab check was on OH, water and small molecules on oxides, half of them on TiO₂. r²SCAN missed 14 measured shifts between two lines of one element in one sample by 0.30 eV on average, or 11% of their mean size (HSE06 by 0.31 eV and PBEsol by 0.29 eV), and by 1.1 at most, and had the right sign in 14 of the 14 of 0.2 eV or more. It missed 4 distances between lines of unlike elements by 0.34 eV on average, or 0.16% (HSE06 by 0.26 eV and PBEsol by 0.53 eV), and by 0.5 at most. That met our own marks. It had no case like this one, with such a species on this sort of substrate, so these values' errors may be larger. A transition metal's own line in a compound is less sure: r²SCAN missed 6 measured shifts of Ti, Cr, Fe and Co between gases by 0.45 eV on average, or 18% (HSE06 by 0.30 eV). The scale of Hf is set in a metallic crystal, and carries over to other materials less well. On such scales r²SCAN's binding energies of gases were off from measurements by -0.1 to +0.1 eV for Sn, -1.2 to -0.3 eV for Ti, -1.1 to -0.3 eV for Cr, +0.3 to +0.4 eV for Fe and +0.2 to +0.9 eV for Co (at most 0.3%), and no other element was tested. A distance between such a line and another element's has that error too, and shifts between like compounds should be surer. On the molecules by which we chose the PAW files, r²SCAN's shifts differed on average from those of all-electron PySCF, whose whole core relaxes, by 0.03 eV for O (2%; 8 molecules; 0.05 eV in the final-state part alone), 0.05 eV for C (1%; 10 molecules; 0.03 eV in the final-state part alone) and 0.04 eV for Hf (2%; 3 molecules; 0.25 eV in the final-state part alone). In tests on a few insulators and semiconductors, a line moved by 0.03 eV on average and 0.16 at most with the holes twice as far apart, at the same coverage (21 holes, in PBEsol); by 0.03 eV on average and 0.10 at most with a thicker slab (9 holes, in PBEsol); by 0.01 eV on average and 0.08 at most with a finer k-mesh (15 holes, in PBEsol); by 0.03 eV on average and 0.13 at most with a cutoff of 600 eV and exact projectors (9 holes, in r²SCAN). Between our thin slabs of one compound, the distance of the substrate's own lines from each other varies by up to about 0.4 eV (0.7 in SrTiO₃). No shift of a surface species from a free molecule was checked against measurements, and such a one also has the error of the face's vacuum level. The lines are for this coverage, and include the field of the species in the other cells. In three PBEsol tests outside metals, a quarter of the coverage moved a line by 0.14 to 0.37 eV, or 14 to 27% of the species' change to the vacuum level. A line also depends on its structure: bonds 0.02 Å shorter moved one molecule's Hf 4f by 0.22 eV.", "substrate": {"about": "Its own lines are of a hole on one atom near the clean slab's middle, which is only 5 Å under its outermost atoms, moved by their initial-state shifts to the mean of that element's atoms there.", "binding_energy_eV": {"Hf 4f7/2": {"r²SCAN": 21.77, "HSE06": 21.77, "PBEsol": 21.44}, "O 1s": {"r²SCAN": 535.61, "HSE06": 535.62, "PBEsol": 535.77}}, "standard_deviation_of_those_atoms'_levels_in_r²SCAN_eV": {"Hf": 0.26, "O": 0.36}, "electronic_permittivity_in_the_slab's_middle_in_r²SCAN": 4.4, "change_of_the_vacuum_level_from_the_clean_face's_in_r²SCAN_eV": -1.22}, "lines": [{"line": "O 1s", "atom": "O1", "which_is": "O in C5H7O2, bonded to C, and to Hf of the surface", "atoms_like_it_with_itself": 2, "bond_lengths_ang": {"C": [1.27], "surface Hf": [2.1]}, "height_over_the_clean_face's_outermost_heavy_atom_ang": 0.2, "binding_energy_eV": {"r²SCAN": 537.61, "HSE06": 537.59, "PBEsol": 537.65}, "shifts": [{"from": "the substrate's own line", "eV": {"r²SCAN": 2.0, "HSE06": 1.97, "PBEsol": 1.87}, "initial-state_part_in_r²SCAN_eV": 1.29, "final-state_part_in_r²SCAN_eV": 0.71}, {"from": "free Hacac's O bonded to C", "eV": {"r²SCAN": 0.4, "HSE06": 0.41, "PBEsol": 0.32}, "initial-state_part_in_r²SCAN_eV": 1.69, "final-state_part_in_r²SCAN_eV": -1.29}], "in_r²SCAN": {"bader_charge_without_and_with_the_hole_e": [-1.25, -0.74], "species'_gain_of_bader_electrons_with_the_hole": 0.18, "range_of_the_like_atoms'_initial-state_shifts_from_this_one_eV": [0.0, 0.12], "correction_for_the_hole's_images_already_included_eV": 2.77}}, {"line": "C 1s", "atom": "C2", "which_is": "C in C5H7O2, bonded to O and 2 C", "atoms_like_it_with_itself": 2, "bond_lengths_ang": {"O": [1.29], "C": [1.4, 1.5]}, "height_over_the_clean_face's_outermost_heavy_atom_ang": 1.1, "doubt": "Its energy was slow to settle, probably as electrons drifted into a level that the hole pulls down. So every functional's value may include some or all of that transfer, and a measured line may be split, or lie higher. ", "binding_energy_eV": {"r²SCAN": 293.02, "HSE06": 293.27, "PBEsol": 292.94}, "shifts": [{"from": "free Hacac's C bonded to O and 2 C (the mean of 2 such atoms, at 292.87 eV in r²SCAN)", "eV": {"r²SCAN": 0.15, "HSE06": 0.22, "PBEsol": 0.09}, "initial-state_part_in_r²SCAN_eV": 1.64, "final-state_part_in_r²SCAN_eV": -1.49}], "in_r²SCAN": {"bader_charge_without_and_with_the_hole_e": [0.7, -0.39], "species'_gain_of_bader_electrons_with_the_hole": 0.22, "correction_for_the_hole's_images_already_included_eV": 2.81}}, {"line": "C 1s", "atom": "C3", "which_is": "C in C5H7O2, bonded to 3 H and C", "atoms_like_it_with_itself": 2, "bond_lengths_ang": {"H": [1.09, 1.09, 1.09], "C": [1.5]}, "height_over_the_clean_face's_outermost_heavy_atom_ang": 2.1, "binding_energy_eV": {"r²SCAN": 291.0, "HSE06": 291.08, "PBEsol": 290.95}, "shifts": [{"from": "free Hacac's C bonded to 3 H and C (the mean of 2 such atoms, at 291.05 eV in r²SCAN, which lie from 290.88 to 291.21)", "eV": {"r²SCAN": -0.05, "HSE06": -0.01, "PBEsol": -0.09}, "initial-state_part_in_r²SCAN_eV": 0.99, "final-state_part_in_r²SCAN_eV": -1.04}], "in_r²SCAN": {"bader_charge_without_and_with_the_hole_e": [0.02, -1.1], "species'_gain_of_bader_electrons_with_the_hole": 0.12, "range_of_the_like_atoms'_initial-state_shifts_from_this_one_eV": [0.0, 0.2], "correction_for_the_hole's_images_already_included_eV": 3.0}}, {"line": "C 1s", "atom": "C4", "which_is": "C in C5H7O2, bonded to H and 2 C", "atoms_like_it_with_itself": 1, "bond_lengths_ang": {"H": [1.08], "C": [1.4, 1.41]}, "height_over_the_clean_face's_outermost_heavy_atom_ang": 1.7, "binding_energy_eV": {"r²SCAN": 290.32, "HSE06": 290.36, "PBEsol": 290.37}, "shifts": [{"from": "free Hacac's C bonded to H and 2 C", "eV": {"r²SCAN": 0.18, "HSE06": 0.2, "PBEsol": 0.13}, "initial-state_part_in_r²SCAN_eV": 1.42, "final-state_part_in_r²SCAN_eV": -1.24}], "in_r²SCAN": {"bader_charge_without_and_with_the_hole_e": [0.09, -1.22], "species'_gain_of_bader_electrons_with_the_hole": 0.16, "correction_for_the_hole's_images_already_included_eV": 2.88}}, {"line": "Hf 4f7/2", "atom": "Hf5", "which_is": "surface Hf bonded to 6 O, and to O of the species", "atoms_like_it_with_itself": 1, "bond_lengths_ang": {"O": [2.0, 2.06, 2.11, 2.12, 2.2, 2.61], "species O": [2.15]}, "height_over_the_clean_face's_outermost_heavy_atom_ang": -2.0, "binding_energy_eV": {"r²SCAN": 21.93, "HSE06": 21.93, "PBEsol": 21.57}, "shifts": [{"from": "the substrate's own line", "eV": {"r²SCAN": 0.16, "HSE06": 0.16, "PBEsol": 0.13}, "initial-state_part_in_r²SCAN_eV": 0.15, "final-state_part_in_r²SCAN_eV": 0.01}], "in_r²SCAN": {"bader_charge_without_and_with_the_hole_e": [2.62, 2.76], "correction_for_the_hole's_images_already_included_eV": 2.43}}, {"line": "O 1s", "atom": "O6", "which_is": "surface O bonded to H and 2 Hf", "atoms_like_it_with_itself": 1, "bond_lengths_ang": {"H": [0.97], "Hf": [2.13, 2.18]}, "hydrogen_bonds": ["donated to O, 1.85 Å from the H"], "height_over_the_clean_face's_outermost_heavy_atom_ang": 0.2, "binding_energy_eV": {"r²SCAN": 537.5, "HSE06": 537.52, "PBEsol": 537.49}, "shifts": [{"from": "the substrate's own line", "eV": {"r²SCAN": 1.9, "HSE06": 1.9, "PBEsol": 1.72}, "initial-state_part_in_r²SCAN_eV": 0.89, "final-state_part_in_r²SCAN_eV": 1.01}], "in_r²SCAN": {"bader_charge_without_and_with_the_hole_e": [-1.34, -0.81], "correction_for_the_hole's_images_already_included_eV": 2.63}}, {"line": "Hf 4f7/2", "atom": "Hf7", "which_is": "surface Hf bonded to 5 O, and to O of the species", "atoms_like_it_with_itself": 1, "bond_lengths_ang": {"O": [2.04, 2.07, 2.13, 2.13, 2.14], "species O": [2.1]}, "height_over_the_clean_face's_outermost_heavy_atom_ang": -1.8, "binding_energy_eV": {"r²SCAN": 22.09, "HSE06": 22.11, "PBEsol": 21.74}, "shifts": [{"from": "the substrate's own line", "eV": {"r²SCAN": 0.32, "HSE06": 0.34, "PBEsol": 0.29}, "initial-state_part_in_r²SCAN_eV": 0.29, "final-state_part_in_r²SCAN_eV": 0.03}], "in_r²SCAN": {"bader_charge_without_and_with_the_hole_e": [2.66, 2.79], "correction_for_the_hole's_images_already_included_eV": 2.45}}], "agreement_of_the_functionals": {"shifts_whose_sign_they_agree_on": 6, "shifts_whose_sign_they_disagree_on": 0, "other_shifts_within_0.1_eV_of_zero_in_one_or_more": 2, "their_mean_span": "0.10 eV, or 15% of the shifts' mean size"}, "clean_face's_top_atoms'_binding_energies_in_r²SCAN_eV": ["O bonded to 3 Hf, 2.7 Å deep: 535.61", "Hf bonded to 5 O, 0.8 Å deep: 21.31", "Hf bonded to 5 O, 1.9 Å deep: 21.94", "O bonded to 2 Hf, 0.5 Å deep: 534.55", "O bonded to 2 Hf, 0.4 Å deep: 535.39", "Hf bonded to 6 O, 1.3 Å deep: 21.36", "Hf bonded to 6 O, 2.1 Å deep: 22.14", "Hf bonded to 7 O, 2.2 Å deep: 22.02", "O bonded to 4 Hf, 2.2 Å deep: 536.06"], "structure": {"about": "In Å, with z along the outward normal. The atoms with lines are numbered, and the rest of the species and the slab's nearest atoms follow.", "cell_ang": [[11.045, 0.0, 0.0], [-0.301, 10.819, 0.0], [0.0, 0.0, 25.0]], "atoms": ["O1 0.00 0.00 0.00", "C2 -1.07 -2.74 0.86", "C3 -0.98 0.98 1.89", "C4 -1.19 -1.48 1.45", "Hf5 -0.61 -3.22 -2.26", "O6 2.31 -3.48 -0.06", "Hf7 -0.44 0.30 -2.03", "C -0.69 -0.22 1.05", "C -1.88 -3.88 1.41", "O -0.31 -3.06 -0.13", "H -1.60 0.76 2.75", "H -1.46 1.73 1.25", "H -0.03 1.42 2.20", "H -1.80 -1.45 2.33", "H -1.24 -4.76 1.52", "H -2.38 -3.64 2.34", "H -2.64 -4.15 0.66", "H 1.45 -3.32 0.35", "O 1.31 -3.66 -2.61", "O 0.58 1.69 -3.13", "O -1.01 -5.24 -2.30", "O 1.00 -1.17 -2.29", "O -1.60 -1.45 -1.67", "O -0.46 -2.43 -4.22", "Hf 2.64 -2.17 -1.71", "O -1.46 2.09 -1.51", "O -2.01 0.39 -3.48", "Hf 2.40 -5.33 -1.20", "O -2.60 -3.34 -3.18", "O 3.83 -3.89 -2.15", "Hf 1.49 -2.49 -4.63", "Hf -3.20 -1.31 -2.83", "Hf -2.81 -5.43 -3.38", "O 3.73 -0.64 -1.05", "O 0.86 -6.46 -0.71", "Hf -3.26 2.11 -2.60", "O 4.07 -6.30 -0.77", "O -1.54 -4.97 -5.03", "Hf -0.20 3.68 -2.46", "Hf -1.98 -3.02 -5.47", "O -3.97 0.33 -1.74"]}, "run_times": ["the ground state of a slab in VASP, in PBEsol and then r²SCAN and then HSE06, with its answer to a field (108 atoms): 2,169 s on 16 vCPUs (AMD EPYC).", "a core hole of a slab in VASP, in PBEsol and then r²SCAN and then HSE06, 7 runs (108 atoms): 1,169 to 1,606 s each on 16 vCPUs (AMD EPYC, Intel Xeon)."]}